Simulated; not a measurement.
{"formula": "DyCuGe", "space_group": "P6_3mc", "property": "sound speeds, the Debye temperature, and rough estimates of the thermal conductivity", "method": {"name": "Christoffel's equation for sound, starting from the crystal as relaxed in PBE+D3", "program": "dft", "run_in": "PBE+D3", "by_quantity": ["Debye temperature, longitudinal speed of sound, transverse speed of sound: PBE+D3, from the elastic constants"], "in_general": "The elastic constants, from strained cells in the ground state's own method, give the speeds and the Debye temperature. Cahill's model gives the conductivity of a glass, and Slack's formula a rough one for the crystal, with no scattering calculated and the anharmonicity guessed from Poisson's ratio. In our test on 51 measured crystals, with r²SCAN's elastic constants, Slack's was typically off by a factor of 2.6, either way. The ground state's own program gives the stresses. Our own scripts fit the elastic constants to them, and apply the published formulas.", "caveats": ["Our PAW files hold the 4f electrons of Dy in the core, as those of a trivalent ion, so its 4f moments and levels are left out unless a method treats that shell by name."]}, "structure": {"cell": {"a": 4.225, "c": 7.056}, "sites": [["Dy", "2a", 0, 0, 0], ["Cu", "2b", "1/3", "2/3", 0.2138], ["Ge", "2b", "1/3", "2/3", 0.7757]], "relaxed_in": "PBE+D3", "starting_structure": "a calculated one from the Materials Project"}, "values": {"longitudinal_sound_speed_of_a_polycrystal_in_km/s": 4.54, "shear_sound_speed_of_a_polycrystal_in_km/s": 2.69, "Debye_mean_of_the_sound_speeds_in_km/s": 2.95, "highest_sound_speed_in_any_direction_in_km/s": 4.8, "lowest_sound_speed_in_any_direction_in_km/s": 2.21, "acoustic_impedance_of_a_polycrystal_in_MRayl": 41.3, "Debye_temperature_from_the_elastic_constants_in_K": 335, "least_lattice_thermal_conductivity_at_300_K_by_Cahill's_model_in_W/(m_K)": 0.74, "lattice_thermal_conductivity_at_300_K_by_Slack's_formula_in_W/(m_K)": null}, "notes_on_the_results": {"notes": ["Sound, from the elastic constants by the DFT code's PBE+D3: in a polycrystal 4.54 km/s lengthwise and 2.69 in shear, from a bulk modulus of 99.8 GPa, a shear modulus of 65.7 GPa and a density of 9.09 g/cm³. Its acoustic impedance is 41.3 MRayl.", "The three waves' speeds in km/s are 4.76, 3.00 and 2.74 along a; 3.62, 3.00 and 3.00 along c. Over all directions they range from 2.21 to 4.80.", "Debye temperature: 335 K, from a mean speed of 2.95 km/s, which is over the single crystal's directions and weights the slowest waves most.", "Cahill's model gives 0.74 W/(m K) at 300 K for the conductivity that its lattice would have as a glass, which is roughly the least that it could have.", "In PBE+D3 it is a metal, whose electrons carry and scatter heat, so Slack's estimate is left out."]}, "run_times": {"this_calculation": ["PBE+D3 relaxation in a fixed cell for the elastic constants, 4 runs (6 atoms, 2,560 k-points): from 29 s to 3.1 min (both of those: 5 steps) on 16 vCPUs, summing to 6.2 min."]}}